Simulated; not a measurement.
{"formula": "ScNi4Ir", "space_group": "F-43m", "property": "relaxed structure and formation energy", "method": {"name": "r²SCAN", "program": "dft", "known_error": "On magnetic metals in our tests, it missed measured formation enthalpies by 0.08 eV per atom and volumes by 2% on average. Its competing phases and elements may have used any of our builds. Put on one zero, their energies agreed within 0.13 meV per atom in nine of ten, but about one magnetic run in fifty ended in another state."}, "notes": ["A learned potential took the relaxation's first steps, and DFT finished it. No distortion of lower symmetry was looked for, except any that an order of spins or orbitals brings, so the crystal may be unstable against one.", "The values with spin–orbit coupling rest on a further run, with no atom moved and the spins started along c. All the others leave it out.", "The hull is built from a list of measured and predicted phases of these elements, in the same method. Most of those were relaxed by a learned potential and then loosely by DFT, which in a few left the potential's cell as it was.", "In our tests the cohesive energies of 22 transition metals missed by 0.4 eV per atom on average, and a compound carries its elements' errors in proportion.", "The states at the Fermi level are averaged over about 0.1 eV.", "The formation energy is relative to hcp Sc (ferromagnetic in r²SCAN, unlike the real metal; the moments lower that metal by about 40 meV per Sc atom), ferromagnetic fcc Ni and fcc Ir.", "Our list of phases has no other structure of this formula, so none was compared.", "r²SCAN can give a metal moments that are too large, or that the real one lacks, and can choose the wrong order."], "values": {"formation_energy_eV_per_atom": -0.309, "energy_above_hull_meV_per_atom": 65, "cohesive_energy_eV_per_atom": 5.27, "band_gap_eV": 0.0, "states_at_fermi_level_per_eV_per_atom": 1.13, "unenhanced_sommerfeld_coefficient_mJ_per_K2_per_mol_of_atoms": 2.67, "density_g_per_cm3": 10.51, "volume_Å3_per_atom": 12.43, "magnetic_order": "ferromagnetic", "kind_of_order_is_decided_in_this_method": true, "net_moment_μB_per_formula_unit": 2.34, "formation_energy_with_spin_orbit_eV_per_atom": -0.315, "band_gap_with_spin_orbit_eV": 0.0, "states_at_fermi_level_with_spin_orbit_per_eV_per_atom": 1.01, "dimensions_of_bonding": 3, "is_polar": false, "nearest_neighbours_Å": {"Ni–Ni": 2.34, "Ni–Ir": 2.77, "Sc–Ni": 2.77}, "neighbours": {"Sc": "12 Ni at 2.77 Å and 4 Ir at 2.89 Å", "Ni": "6 Ni (3 at 2.34 and 3 at 2.38 Å), 3 Ir at 2.77 Å and 3 Sc at 2.77 Å [icosahedron]", "Ir": "12 Ni at 2.77 Å and 4 Sc at 2.89 Å"}, "lowest_mixture_of_other_formulas": [{"formula": "Ni", "share_of_atoms": 0.667}, {"formula": "ScIr", "space_group": "Pm-3m", "share_of_atoms": 0.333, "formation_energy_eV_per_atom": -1.122, "structure_is_from": "the Materials Project"}], "energy_above_that_mixture_meV_per_atom": 65}, "structure": {"cell": {"a": 6.682}, "sites": [["Sc", "4a", 0, 0, 0], ["Ni", "16e", 0.6239, 0.6239, 0.6239], ["Ir", "4c", 0.25, 0.25, 0.25]], "relaxed_in": "r²SCAN", "before_relaxation": {"source": "a calculated one from the Alexandria database", "space_group": "F-43m", "cell": {"a": 6.746}, "sites": [["Sc", "4a", 0, 0, 0], ["Ni", "16e", 0.6243, 0.6243, 0.6243], ["Ir", "4c", 0.25, 0.25, 0.25]]}}, "run_times": {"relaxation_and_ground_state": ["The learned potential PET-OMat, first guess at the structure, which DFT may not use (6 atoms): 9 s on 4 vCPUs (AMD EPYC).", "r²SCAN single point, 11 runs: from 8 s (6 atoms, 5×5×5 k-mesh, spin-polarised) to 67 s (12 atoms, 432 k-points, spin-polarised, light settings) on 4 vCPUs (AMD EPYC), summing to 4.3 min.", "r²SCAN single point, 4 runs (12 atoms, spin-polarised): from 11 s (432 k-points, light settings) to 25 s (864 k-points) on 16 vCPUs (AMD EPYC), summing to 78 s.", "r²SCAN relaxation (6 atoms, 8×8×8 k-mesh, spin-polarised, 5 steps): 21 s on 4 vCPUs (AMD EPYC).", "r²SCAN relaxation (12 atoms, 256 k-points, spin-polarised, 4 steps): 20 s on 16 vCPUs (AMD EPYC).", "r²SCAN single point (12 atoms, 432 k-points, spin-polarised, light settings): 9.1 min on 16 vCPUs (AMD EPYC).", "r²SCAN single point with band energies (6 atoms, 12×12×12 k-mesh, bands at 108 k-points, spin-polarised): 29 s on 4 vCPUs (AMD EPYC).", "r²SCAN single point with density of states (6 atoms, 6×6×6 k-mesh, 12×12×12 k-mesh for the density of states, spin-polarised): 15 s on 4 vCPUs (AMD EPYC).", "r²SCAN+SOC single point with density of states (6 atoms, 6×6×6 k-mesh, 12×12×12 k-mesh for the density of states): 21 s on 16 vCPUs (AMD EPYC).", "Together these used 3.3 vCPU-hours."]}}